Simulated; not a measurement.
{"material": "amorphous SiO₂/largely crystalline HfO₂ with an oxide layer of 75% Be and 25% In", "family": "dipole layers between amorphous silica and largely crystalline hafnia", "design": {"dopant": "In", "codopant": "Be", "share": 75}, "added_cations_1e14_per_cm2": {"Be": 5.44, "In": 1.81}, "method": "Learned potentials made this structure. NEP89 quenched the two films, and PET-MAD relaxed them, and then, with every mass set to 25 u, melted the middle of the stack at 5000 K, held it at 3200 K for 4.5 ps, cooled it to 1400 K in 9 ps and then to 100 K, and relaxed it. r²SCAN at 500 eV (PAW, Γ point, dipole correction) then relaxed it for up to 12 steps, towards 0.12 eV/Å. Atoms tagged 0 stayed where the potentials put them, and those tagged 2 moved as one body. The undoped stacks' and crystalline oxides' values were calculated beforehand in the DFT code, with the same PAW files. A threshold shift is the vacuum step of a blank, which is the same stack with a layer of HfO₂, less this stack's.", "check_against_measurements": "This method missed its check: for six elements, differences between mean shifts were 0.32 V off, where 0.25 was allowed and predicting no change gives 0.44. That supports a large change's direction, and not its size. The other quantities are unchecked. No measured shift was compared for Be. No measured shift was compared for In.", "limits": "There is no silicon channel, gate metal or fixed charge, and the layer was put at the interface by hand. The potentials have no explicit long-range electrostatics. PET-MAD's energies favour large dipoles more than r²SCAN's do, so it probably exaggerates differences between layers. The slab's free faces can set its gap. The melt's height is fixed by an assumed volume for each oxide, which the added thickness mostly repeats.", "note": "This is one small glass. Its step scatters from glass to glass by 0.6 to 1.2 V, depending on the layer, so only the mean of many is a prediction. A state's shares are as the DFT code divides it among the atoms, and another division would give other shares.", "zero_of_the_shifts": "The blank only adds HfO₂ to HfO₂, which should shift nothing, yet its vacuum step lies 0.26 ± 0.05 V from that of the stack with no layer, for an unknown cause. So the zero of these shifts is unsure by about that much, and those from the blank were mostly more negative than the measured ones.", "threshold_shift_of_all_cells_V": {"mean": 0.143, "standard_error": 0.076, "cells": 128, "mean_from_the_stack_with_no_layer": 0.407}, "r2SCAN": {"vacuum_step_hafnia_less_silica_eV": -3.373, "slab_gap_eV": 2.617, "highest_filled_state_shares": {"O": 0.95, "Si": 0.03, "Hf": 0.0, "Be": 0.01, "In": 0.01}, "lowest_empty_state_shares": {"O": 0.39, "Si": 0.0, "Hf": 0.61, "Be": 0.0, "In": 0.0}, "threshold_shift_V": 1.445, "largest_force_left_eV_per_angstrom": 0.05, "dopants": {"Be": {"effective_coordination_number": 3.31, "oxygen_bond_angstrom": 1.596, "share_of_its_oxygens_on_Si": 0.79, "share_of_its_oxygens_on_Hf": 0.37}, "In": {"effective_coordination_number": 4.55, "oxygen_bond_angstrom": 2.122, "share_of_its_oxygens_on_Si": 1.0, "share_of_its_oxygens_on_Hf": 0.2}}, "Si_O_Si_bridges": 34, "oxygens_on_one_Si": 28, "O_O_bonds": 0}, "structure_from_the_learned_potentials": {"cell_angstrom": [10.5, 10.5, 28.0], "elements": "O O O O Si O O Si Si Si O O Si O O O O Si Si O O O O O Si Si O Si O O O O O Si Si Si O Si Si Si Si O O O O O O Si O O O O O O O O O O Si Si Si O O Si O O Si O O O Si O O O O O Hf O O Hf O O O O Hf O O O O O O O Hf O Hf O Hf O O Hf O O Hf Hf Hf Hf O Hf Hf O O Hf O O Hf O O O O O O Hf Hf O Hf O O O O O Hf Hf Hf O O Hf O Hf O O Hf O O O O Be Be O Be O O O O Be O Be In Be In O O", "tags": "10110100000110001001000101100101011111111000110110010101111011101001000121111222212212211111221112221112111221121212212121112112121222221221122211111111111111111", "positions_angstrom": [[0.442, 0.401, 12.411], [8.428, 9.501, 7.531], [1.269, 2.556, 9.68], [9.957, 5.712, 12.899], [6.46, 1.243, 6.055], [7.509, 7.125, 12.418], [7.334, 5.438, 5.772], [0.918, 10.482, 6.569], [5.293, 10.36, 8.299], [8.407, 6.592, 6.23], [3.147, 2.494, 6.138], [6.557, 9.566, 12.023], [8.475, 4.037, 17.224], [2.041, 4.934, 6.108], [6.105, 4.55, 8.021], [6.341, 0.931, 7.647], [5.302, 10.492, 9.861], [0.314, 2.493, 8.382], [7.405, 8.448, 8.227], [0.535, 5.404, 10.576], [0.814, 1.424, 7.291], [8.409, 8.034, 5.4], [5.873, 8.886, 7.838], [4.863, 5.515, 9.966], [0.693, 5.272, 6.976], [6.121, 5.395, 15.868], [7.111, 4.176, 16.309], [3.574, 0.929, 6.183], [9.287, 2.164, 8.775], [4.793, 2.998, 10.217], [3.861, 0.274, 7.659], [6.012, 5.778, 14.375], [2.281, 0.068, 5.671], [0.963, 9.417, 9.393], [0.135, 0.127, 13.963], [7.604, 8.466, 11.439], [4.814, 7.056, 12.211], [1.268, 6.568, 9.761], [8.702, 2.353, 10.326], [5.233, 10.198, 15.247], [2.635, 3.621, 12.846], [7.872, 6.982, 7.722], [10.147, 10.115, 5.62], [5.003, 0.852, 5.385], [9.081, 2.601, 16.78], [2.723, 6.816, 10.433], [0.218, 3.897, 7.64], [5.981, 3.092, 11.377], [3.091, 2.088, 12.432], [9.927, 5.966, 6.205], [1.153, 6.205, 8.203], [9.075, 8.972, 12.013], [7.592, 0.254, 5.394], [6.452, 7.747, 18.937], [3.555, 4.084, 8.148], [7.17, 2.802, 10.305], [0.276, 8.95, 14.167], [9.378, 3.55, 11.224], [10.456, 4.578, 11.806], [6.264, 4.364, 6.39], [3.957, 6.079, 11.175], [2.388, 9.874, 9.995], [0.483, 7.955, 9.935], [4.898, 4.13, 9.062], [8.63, 1.047, 11.36], [6.743, 2.852, 5.94], [3.355, 4.049, 6.523], [3.336, 4.834, 12.055], [0.94, 9.397, 7.773], [4.732, 4.597, 5.834], [8.635, 9.6, 5.922], [7.536, 8.347, 9.859], [4.519, 9.429, 20.8], [1.215, 1.071, 18.105], [9.116, 0.543, 14.413], [6.593, 6.574, 16.897], [0.66, 8.04, 16.011], [7.288, 0.683, 22.56], [1.99, 9.428, 20.594], [0.748, 2.43, 22.182], [7.287, 7.686, 22.571], [6.94, 9.63, 17.487], [7.287, 4.178, 22.566], [4.844, 4.184, 22.608], [2.621, 0.688, 16.214], [4.844, 7.678, 22.611], [4.523, 2.432, 20.795], [9.045, 7.515, 18.99], [9.073, 0.52, 18.883], [5.305, 8.843, 14.418], [3.286, 3.957, 19.033], [4.175, 10.04, 12.359], [5.992, 2.43, 22.188], [9.766, 9.429, 20.803], [2.754, 5.038, 15.936], [2.869, 3.831, 14.438], [4.673, 2.497, 18.421], [4.846, 0.682, 22.611], [7.239, 5.938, 20.611], [5.991, 9.429, 22.192], [0.284, 4.142, 19.479], [1.376, 4.674, 17.272], [9.277, 7.429, 13.455], [0.742, 5.93, 22.184], [1.532, 3.042, 18.539], [0.258, 9.861, 18.541], [9.085, 7.448, 15.464], [3.404, 7.68, 21.08], [5.987, 5.931, 22.192], [9.319, 5.432, 17.15], [10.381, 10.444, 9.971], [8.652, 7.682, 21.093], [4.646, 5.212, 16.703], [7.237, 9.431, 20.607], [8.019, 7.942, 17.362], [4.521, 5.932, 20.792], [10.1, 4.184, 22.613], [1.717, 9.517, 16.814], [2.041, 7.683, 22.558], [4.117, 0.646, 19.042], [9.768, 5.934, 20.799], [0.0, 5.928, 18.679], [5.174, 9.339, 18.597], [9.54, 9.509, 16.956], [3.407, 4.181, 21.076], [6.608, 1.87, 18.031], [5.782, 4.091, 19.046], [1.994, 2.432, 20.594], [3.985, 7.653, 18.872], [2.041, 4.177, 22.551], [5.41, 6.107, 18.726], [3.409, 0.68, 21.077], [8.655, 4.182, 21.091], [10.101, 0.682, 22.611], [9.77, 2.434, 20.799], [0.746, 9.428, 22.184], [0.826, 7.629, 18.03], [8.658, 0.681, 21.088], [2.041, 0.678, 22.548], [1.928, 6.698, 15.361], [8.129, 0.817, 16.995], [1.991, 5.936, 20.598], [10.098, 7.678, 22.615], [7.243, 2.436, 20.605], [1.206, 0.898, 14.9], [7.041, 3.054, 19.126], [6.096, 5.903, 12.818], [8.253, 3.966, 18.854], [4.801, 8.652, 12.957], [1.048, 3.667, 12.574], [6.659, 0.531, 15.275], [5.77, 1.797, 12.444], [3.223, 2.473, 17.007], [9.78, 10.421, 11.363], [4.476, 9.995, 16.726], [4.144, 0.992, 13.022], [1.912, 1.093, 10.931], [5.253, 10.183, 11.276], [7.465, 0.752, 13.162], [6.16, 4.474, 12.148], [4.069, 0.746, 14.661]]}, "structure_after_r2SCAN": {"cell_angstrom": [10.5, 10.5, 28.0], "elements": "O O O O Si O O Si Si Si O O Si O O O O Si Si O O O O O Si Si O Si O O O O O Si Si Si O Si Si Si Si O O O O O O Si O O O O O O O O O O Si Si Si O O Si O O Si O O O Si O O O O O Hf O O Hf O O O O Hf O O O O O O O Hf O Hf O Hf O O Hf O O Hf Hf Hf Hf O Hf Hf O O Hf O O Hf O O O O O O Hf Hf O Hf O O O O O Hf Hf Hf O O Hf O Hf O O Hf O O O O Be Be O Be O O O O Be O Be In Be In O O", "tags": "10110100000110001001000101100101011111111000110110010101111011101001000121111222212212211111221112221112111221121212212121112112121222221221122211111111111111111", "positions_angstrom": [[0.472, 0.352, 12.371], [8.428, 9.501, 7.531], [1.256, 2.543, 9.693], [10.03, 5.619, 12.862], [6.46, 1.243, 6.055], [7.559, 7.064, 12.317], [7.334, 5.438, 5.772], [0.918, 10.482, 6.569], [5.293, 10.36, 8.299], [8.407, 6.592, 6.23], [3.147, 2.494, 6.138], [6.625, 9.548, 11.973], [8.745, 3.761, 16.915], [2.041, 4.934, 6.108], [6.105, 4.55, 8.021], [6.341, 0.931, 7.647], [5.308, 10.51, 9.859], [0.314, 2.493, 8.382], [7.405, 8.448, 8.227], [0.56, 5.315, 10.535], [0.814, 1.424, 7.291], [8.409, 8.034, 5.4], [5.873, 8.886, 7.838], [4.864, 5.516, 9.944], [0.693, 5.272, 6.976], [6.396, 5.136, 15.671], [7.389, 3.877, 15.967], [3.574, 0.929, 6.183], [9.287, 2.164, 8.775], [4.781, 2.978, 10.193], [3.861, 0.274, 7.659], [6.205, 5.705, 14.252], [2.281, 0.068, 5.671], [0.955, 9.345, 9.376], [0.215, -0.012, 13.901], [7.652, 8.443, 11.4], [4.814, 6.972, 12.177], [1.253, 6.527, 9.758], [8.704, 2.325, 10.305], [5.33, 10.017, 15.057], [2.673, 3.49, 12.731], [7.872, 6.982, 7.722], [10.147, 10.115, 5.62], [5.003, 0.852, 5.385], [9.359, 2.32, 16.526], [2.693, 6.786, 10.455], [0.218, 3.897, 7.64], [5.978, 3.014, 11.329], [3.135, 1.971, 12.312], [9.927, 5.966, 6.205], [1.153, 6.205, 8.203], [9.115, 8.951, 11.977], [7.592, 0.254, 5.394], [6.652, 7.531, 18.695], [3.555, 4.084, 8.148], [7.162, 2.703, 10.272], [0.387, 8.81, 14.028], [9.344, 3.519, 11.227], [10.498, 4.48, 11.759], [6.264, 4.364, 6.39], [3.933, 6.024, 11.144], [2.391, 9.746, 9.993], [0.44, 7.9, 9.946], [4.898, 4.13, 9.062], [8.684, 1.021, 11.348], [6.743, 2.852, 5.94], [3.355, 4.049, 6.523], [3.335, 4.753, 11.992], [0.94, 9.397, 7.773], [4.732, 4.597, 5.834], [8.635, 9.6, 5.922], [7.562, 8.337, 9.837], [4.777, 9.182, 20.525], [1.456, 0.838, 17.897], [9.188, 0.351, 14.43], [6.943, 6.205, 16.774], [0.873, 7.809, 15.788], [7.546, 0.436, 22.284], [2.248, 9.18, 20.318], [1.006, 2.182, 21.907], [7.546, 7.438, 22.296], [7.128, 9.429, 17.234], [7.546, 3.931, 22.29], [5.103, 3.936, 22.333], [2.764, 0.488, 16.056], [5.102, 7.43, 22.336], [4.782, 2.184, 20.52], [9.251, 7.237, 18.732], [9.314, 0.275, 18.64], [5.35, 8.636, 14.283], [3.551, 3.735, 18.786], [4.2, 9.9, 12.28], [6.251, 2.183, 21.913], [10.024, 9.182, 20.527], [3.018, 4.894, 15.745], [2.994, 3.637, 14.317], [4.94, 2.266, 18.153], [5.104, 0.435, 22.336], [7.497, 5.691, 20.335], [6.25, 9.182, 21.916], [0.528, 3.898, 19.246], [1.666, 4.517, 17.092], [9.34, 7.338, 13.329], [1.001, 5.683, 21.909], [1.787, 2.822, 18.296], [0.479, 9.622, 18.313], [9.217, 7.256, 15.315], [3.663, 7.433, 20.804], [6.246, 5.684, 21.916], [9.636, 5.114, 16.804], [10.407, 10.416, 9.941], [8.91, 7.434, 20.818], [4.928, 4.955, 16.516], [7.496, 9.184, 20.331], [8.209, 7.746, 17.151], [4.78, 5.685, 20.516], [10.358, 3.936, 22.338], [1.904, 9.277, 16.596], [2.299, 7.436, 22.282], [4.344, 0.422, 18.793], [10.026, 5.686, 20.523], [0.215, 5.65, 18.379], [5.371, 9.098, 18.34], [9.752, 9.281, 16.735], [3.666, 3.934, 20.801], [6.859, 1.66, 17.748], [6.053, 3.843, 18.826], [2.253, 2.185, 20.318], [4.203, 7.396, 18.606], [2.299, 3.93, 22.276], [5.66, 5.847, 18.489], [3.668, 0.433, 20.802], [8.914, 3.935, 20.816], [10.359, 0.434, 22.336], [10.029, 2.186, 20.524], [1.004, 9.18, 21.908], [1.015, 7.384, 17.789], [8.916, 0.434, 20.813], [2.299, 0.431, 22.272], [2.199, 6.534, 15.127], [8.386, 0.547, 16.65], [2.25, 5.689, 20.323], [10.357, 7.431, 22.34], [7.501, 2.189, 20.329], [1.294, 0.746, 14.832], [7.306, 2.81, 18.836], [6.176, 5.836, 12.695], [8.511, 3.744, 18.551], [4.746, 8.49, 12.864], [1.077, 3.55, 12.525], [6.749, 0.352, 15.081], [5.774, 1.732, 12.408], [3.437, 2.265, 16.802], [9.821, 10.393, 11.33], [4.626, 9.789, 16.539], [4.218, 0.896, 12.89], [1.94, 1.016, 10.825], [5.292, 10.07, 11.229], [7.524, 0.704, 13.068], [6.185, 4.404, 12.071], [4.184, 0.597, 14.515]]}, "run_times": ["melt and quench of 2 cells with the learned potential PET-MAD, 64 runs (161 atoms): 4,097 to 6,039 s each on 4 vCPUs (AMD EPYC).", "r²SCAN relaxation, 128 runs (161 atoms): 120 to 942 s each on 16 vCPUs (AMD EPYC, Intel Xeon).", "HSE06 single point, 4 runs (161 atoms): 430 to 622 s each on 16 vCPUs (AMD EPYC)."]}